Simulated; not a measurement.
{"formula": "Ac2SeSF2", "space_group": "P-3m1", "property": "refractive index and optical absorption", "method": {"name": "r²SCAN by independent particles, moved to HSE06's gap, without excitons, local fields, phonons or spin–orbit coupling", "program": "dft", "known_error": "In our tests on 54 crystals with direct gaps over 1.2 eV, it missed the refractive index measured below the gap by 3% on average, while Abbe numbers were about a quarter too high, and absorption near the edge was often only half the measured."}, "notes": ["The onsets share the error of HSE06's gap. In our tests on 150 semiconductors to which it gave 1 to 4 eV, HSE06 missed the measured gap by 0.3 eV on average, and was up to about 1 eV too narrow in ionic ones.", "The remaining notes are on the crystal's structure and ground state.", "The gap in r²SCAN is typically 20 to 30% too narrow, by our tests.", "With spin–orbit coupling a gap in r²SCAN is usually too narrow, so it needn't be nearer the real one than the gap without."], "caution": "Some of these results are doubtful; see the notes after them.", "values": {"refractive_index_at_long_wavelengths": 2.19, "electronic_permittivity": 4.82, "refractive_index_at_589_nm": 2.28, "refractive_index_at_589_nm_by_polarisation": {"across c": 2.26, "along c": 2.31}, "birefringence_at_long_wavelengths": 0.047, "birefringence_at_589_nm": 0.054, "abbe_number": 20, "onset_of_direct_absorption_at_1_per_μm_eV": 3.25, "onset_above_band_gap_eV": 0.09, "onset_of_direct_absorption_at_10_per_μm_eV": 4.45, "direct_absorption_at_589_nm_per_μm": 0, "efficiency_of_an_ideal_solar_cell_0.5_μm_thick_by_direct_absorption_percent": 2.4}, "structure": {"cell": {"a": 4.35, "c": 8.2}, "sites": [["Ac", "2d", "1/3", "2/3", 0.2587], ["Se", "1a", 0, 0, 0], ["S", "1b", 0, 0, 0.5], ["F", "2d", "1/3", "2/3", 0.7389]], "relaxed_in": "r²SCAN", "starting_structure": "a calculated one from the Alexandria database"}, "ground_state": {"method": "r²SCAN", "program": "dft", "energy_above_hull_meV_per_atom": 7, "magnetic_order": "none"}, "notes_on_the_results": {"notes": ["Every transition is moved up by 0.46 eV, which makes the least direct gap 3.16 eV, as in HSE06. That is also its band gap.", "The transition across r²SCAN's least direct gap, at Γ, is weak: its Kane energy 2|p|²/m is 0.75 eV, as a mean over polarisations (0.00 across c and 2.2 along c). The first transition at that point whose mean Kane energy is 1 eV or more lies 0.06 eV higher.", "Up to 10 eV, the mean ε₂, smoothed by 0.1 eV, has a peak of 11 at 6.6 eV.", "Sunlight (AM1.5G) offers 1.2 mA/cm² above the band gap of 3.16 eV, of which a film 500 nm thick on a mirror, with no reflection at its front, absorbs 0.9. With only the radiative loss of a perfect absorber with that gap, a film's efficiency would be 2.4%.", "Spin–orbit coupling, which is left out, narrows the least direct gap by 0.15 eV, and may move the onsets by as much."]}, "run_times": {"this_property": ["HSE06 single point with band energies (6 atoms, 81 k-points, bands at 2 k-points): 14 s on 16 vCPUs (AMD EPYC).", "r²SCAN single point with independent-particle optics, 2 runs (6 atoms, 196 k-points): 22 s (1 k-point for the optics, 37 empty bands) and 11 min (50 empty bands, k·p interpolation between the k-points) on 4 vCPUs (Intel Xeon).", "Together these used 49 vCPU-minutes."]}}